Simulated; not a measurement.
{"formula": "Cu2CdSnSe2S2", "space_group": "C2", "property": "Raman spectrum", "method": {"name": "harmonic modes at Γ, from force constants, Born charges and Raman tensors by perturbation theory in r²SCAN, with Placzek's formula for a powder's areas at 532 nm and 300 K, off resonance", "program": "The DFT code, with our own scripts for the modes, their symmetries and their areas", "known_error": "In our tests on 40 insulators, half of 110 measured Raman lines were met within 1.4%, and nine in ten within 7%."}, "notes": ["Strongest means of largest area. Widths aren't calculated, and a narrow line may stand taller.", "Only a few kinds of bond are examined in naming a mode's motion, so it may also stretch others.", "Copper's filled 3d levels lie too high in r²SCAN, which often makes the gap far too narrow, so the electrons' response may be several times too large.", "Stability away from Γ wasn't calculated.", "The values leave out spin–orbit coupling.", "The remaining notes are on the crystal's structure and ground state.", "r²SCAN puts Cu's and Ag's filled d levels too high, so such a compound's gap is typically 0.6 to 1.1 eV too narrow, and can close."], "caution": "Some of these results are doubtful; see the notes after them.", "values": {"lines_allowed_by_symmetry": 21, "strongest_line_cm-1": null, "strongest_line_percent_of_area": null, "strongest_line_efficiency_1e-9_per_cm_per_sr": null, "total_efficiency_1e-9_per_cm_per_sr": null, "lines": [{"frequency_cm-1": 54, "symmetry": "B", "area_percent_of_strongest": null, "kinetic_energy_and_motion": "Cu 37%, Cd 32%, Se 21%"}, {"frequency_cm-1": 54, "symmetry": "A", "area_percent_of_strongest": null, "kinetic_energy_and_motion": "Cu 40%, Cd 31%, Se 21%"}, {"frequency_cm-1": 69, "symmetry": "A", "area_percent_of_strongest": null, "kinetic_energy_and_motion": "Cu 81%"}, {"frequency_cm-1": 70, "symmetry": "B", "area_percent_of_strongest": null, "kinetic_energy_and_motion": "Cd 55%, Sn 28%"}, {"frequency_cm-1": 86, "symmetry": "B", "area_percent_of_strongest": null, "kinetic_energy_and_motion": "Cu 35%, Sn 34%"}, {"frequency_cm-1": 86, "symmetry": "A", "area_percent_of_strongest": null, "kinetic_energy_and_motion": "Cu 41%, Sn 30%"}, {"frequency_cm-1": 122, "symmetry": "B", "area_percent_of_strongest": null, "kinetic_energy_and_motion": "Cu 76%"}, {"frequency_cm-1": 137, "symmetry": "A", "area_percent_of_strongest": null, "kinetic_energy_and_motion": "Cu 63%, Cd 20%"}, {"frequency_cm-1": 148, "symmetry": "B", "area_percent_of_strongest": null, "kinetic_energy_and_motion": "Cu 60%, Cd 18%"}, {"frequency_cm-1": 161, "symmetry": "A", "area_percent_of_strongest": null, "kinetic_energy_and_motion": "Se 67%, Cu 28%"}, {"frequency_cm-1": 165, "symmetry": "B", "area_percent_of_strongest": null, "kinetic_energy_and_motion": "Se 67%, Cu 30%"}, {"frequency_cm-1": 177, "symmetry": "A", "area_percent_of_strongest": null, "kinetic_energy_and_motion": "Se 81%"}, {"frequency_cm-1": 183, "symmetry": "B", "area_percent_of_strongest": null, "kinetic_energy_and_motion": "Se 61%, Cd 26%"}, {"frequency_cm-1": 205, "symmetry": "A", "area_percent_of_strongest": null, "kinetic_energy_and_motion": "Se 76%, Sn 20%"}, {"frequency_cm-1": 227, "symmetry": "B", "area_percent_of_strongest": null, "kinetic_energy_and_motion": "Se 49%, Sn 44%"}, {"frequency_cm-1": 256, "symmetry": "B", "area_percent_of_strongest": null, "kinetic_energy_and_motion": "S 83%; stretches Cu–S"}, {"frequency_cm-1": 265, "symmetry": "A", "area_percent_of_strongest": null, "kinetic_energy_and_motion": "S 88%; stretches Cu–S"}, {"frequency_cm-1": 268, "symmetry": "B", "area_percent_of_strongest": null, "kinetic_energy_and_motion": "S 84%; stretches Cu–S"}, {"frequency_cm-1": 274, "symmetry": "A", "area_percent_of_strongest": null, "kinetic_energy_and_motion": "S 87%; stretches Cu–S"}, {"frequency_cm-1": 309, "symmetry": "A", "area_percent_of_strongest": null, "kinetic_energy_and_motion": "S 89%"}, {"frequency_cm-1": 324, "symmetry": "B", "area_percent_of_strongest": null, "kinetic_energy_and_motion": "S 82%, Sn 17%"}], "optical_modes_by_where_symmetry_allows_them": {"Raman and infrared": "10A + 11B"}, "mean_electronic_permittivity": null}, "structure": {"cell": {"a": 12.514, "b": 5.706, "c": 5.722, "beta": 116.73}, "sites": [["Cu", "4c", 0.2497, 0, 0.7203], ["Cd", "2a", 0, 0.992, 0], ["Sn", "2b", 0, 0.5105, 0.5], ["Se", "4c", 0.143, 0.2598, 0.8858], ["S", "4c", 0.1374, 0.7453, 0.3945]], "relaxed_in": "r²SCAN", "starting_structure": "a calculated one from the Open Quantum Materials Database"}, "ground_state": {"method": "r²SCAN", "program": "dft", "energy_above_hull_meV_per_atom": 16, "magnetic_order": "none"}, "notes_on_the_results": {"notes": ["In r²SCAN the crystal has almost no gap, so any laser would be in resonance.", "In r²SCAN the least direct gap is only 0.12 eV, under our limit of 0.3 eV, below which the response to a field may not be converged.", "In r²SCAN the least direct gap is only 0.12 eV, under our limit of 0.7 eV, below which a response of third order depends strongly on the gap, and may not be converged. So the lines' areas, the permittivity and any longitudinal frequency are unsettled, and nothing that rests on them counts as a value.", "By the unsettled areas, the line of largest area, at 205 cm⁻¹ and of symmetry A, has an efficiency of 331529 × 10⁻⁹ per cm and steradian, and 39% of the area of all the transverse lines. Together, they have 856116 × 10⁻⁹ per cm and steradian.", "The line at 309 cm⁻¹ is 75% as strong as the strongest, so the calculation's error could make them change places.", "In the vibration at 205 cm⁻¹, with the largest move of an atom taken as 0.1 Å, the first-order changes of length include +0.01 to +0.02 Å for Cu–S (2.28 to 2.29 Å long), +0.02 to +0.05 Å for Cu–Se (2.45 to 2.46 Å long), −0.13 Å for Sn–Se (2.56 Å long) and +0.02 Å for Cd–Se (2.65 Å long).", "With a least direct gap of only 0.12 eV in r²SCAN, the Raman strengths are rough, and in our test a gap of 1.2 eV gave ZnO the wrong strongest line. They grow fast as a gap narrows, so any error in the gap shows in them, and a laser of 2.33 eV that is near the real gap, or above it, gives other strengths, by resonance.", "Polar modes are given at their transverse frequencies, with only the Raman area that is scattered within about 15 cm⁻¹ of those. Their longitudinal and oblique waves scatter at other frequencies, up to 334 cm⁻¹, and are left out of the lines, the total and the shares."]}, "run_times": {"this_property": ["r²SCAN DFPT Γ-point phonons with their ground state, 2 runs (8 atoms): 59 s (200 k-points) and 2.9 min (864 k-points) on 16 vCPUs (AMD EPYC).", "r²SCAN DFPT Γ-point phonons, permittivity and Born charges with their ground state (8 atoms, 200 k-points, 10×10×10 k-mesh for the density and further k-points of its own for the field's response): 3.1 min on 16 vCPUs (AMD EPYC).", "r²SCAN DFPT Raman tensors and χ⁽²⁾ with their ground state (8 atoms, 4×4×4 k-mesh, 10×10×10 k-mesh for the density and further k-points of its own for the field's response): 28 min on 16 vCPUs (AMD EPYC).", "Together these used 9.4 vCPU-hours."]}}